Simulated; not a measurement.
{"formula": "NiIrCuSn", "space_group": "F-43m", "property": "orbital make-up of the electronic states", "method": {"name": "r²SCAN, with Löwdin's projections of the states", "program": "our DFT code", "known_error": "In our tests on 61 crystals, our DFT code and VASP agreed within 0.05 eV on a centre and 1 point on a share nine times in ten, but another choice of orbitals often changes a share by 10 to 60% of itself, and typically moves a centre by 0.1 eV, or by 0.3 for an early metal's d and 0.7 for a metal's p."}, "notes": ["Our DFT code projects the states on free atoms' orbitals, made orthogonal by Löwdin's method, and our own script averages over energy, so counts and shares are approximate.", "A shell's centre is the mean energy of the middle 80% of its filled states, over all its element's atoms, and its marks are the means around their 10% and 90% points. Its count includes its share of the bonds, so a formally empty shell has one too.", "Energies are from the Fermi level, and states are counted down to −12 eV, or −17 for Sn 5s and Sn 5p. A shell may have gaps between its marks, so its centre is a mean and needn't be a level. Weight in a distant band can pull a mark far out, and the centre too.", "Densities of states are of both spins, and are converged to about 5%, except beside narrow peaks and in dips. Those at the Fermi level are averaged over about 0.1 eV, so beside a steep edge they take in its tail.", "The rest of the states lies in shells that aren't named, such as most elements' outer s, or in no orbital, as between the atoms. Most metals' empty p shells aren't projected on, so their neighbours' counts and shares take in part of that weight.", "These states are calculated without spin–orbit coupling, which would split Ir 5d and Sn 5p."], "structure": {"cell": {"a": 6.089}, "sites": [["Ni", "4a", 0, 0, 0], ["Ir", "4b", 0.5, 0.5, 0.5], ["Cu", "4c", 0.25, 0.25, 0.25], ["Sn", "4d", 0.75, 0.75, 0.75]], "relaxed_in": "r²SCAN", "starting_structure": "a calculated one from the Alexandria database"}, "values": {"filled_shells": {"Ni 3d": {"electrons_per_atom": 9.0, "centre_eV": -1.76, "lower_mark_eV": -3.6, "upper_mark_eV": -0.8}, "Ir 5d": {"electrons_per_atom": 8.3, "centre_eV": -3.08, "lower_mark_eV": -5.5, "upper_mark_eV": -1.0}, "Cu 3d": {"electrons_per_atom": 9.7, "centre_eV": -2.89, "lower_mark_eV": -4.3, "upper_mark_eV": -1.5}, "Sn 5s": {"electrons_per_atom": 1.4, "centre_eV": -9.07, "lower_mark_eV": -10.7, "upper_mark_eV": -4.4}, "Sn 5p": {"electrons_per_atom": 2.9, "centre_eV": -4.79, "lower_mark_eV": -7.0, "upper_mark_eV": -1.8}}, "states_at_the_fermi_level_per_eV_per_atom": 0.56, "mean_states_per_eV_per_atom_in_ranges_from_the_fermi_level": {"−1.5 to 0 eV": 1.09, "−0.3 to 0 eV": 0.48, "0 to 0.3 eV": 0.52, "0 to 1.5 eV": 0.4}, "shares_at_the_fermi_level_percent": {"Ni 3d": 38, "Ir 5d": 30, "Sn 5p": 13, "Cu 3d": 6, "Sn 5s": 2, "the rest": 12}, "states_at_the_fermi_level_per_eV_per_atom_of_its_element": {"Ni 3d": 0.86, "Ir 5d": 0.67, "Cu 3d": 0.13, "Sn 5s": 0.036, "Sn 5p": 0.29}}, "ground_state": {"method": "r²SCAN", "program": "our DFT code", "energy_above_hull_meV_per_atom": 84, "magnetic_order": "none"}, "notes_on_the_results": {"notes": ["Within 1.5 eV of the Fermi level the density of states, per eV and atom and averaged over about 0.1 eV, is highest (2.40) at −1.10 eV. It stays above half of that from −2.43 to −0.83 eV, which reaches beyond those 1.5 eV. Within 1.5 eV of the Fermi level it is lowest (0.28) at the upper end of that range."]}, "run_times": {"this_property": ["Our DFT code, r²SCAN single point with density of states (4 atoms, 10×10×10 k-mesh, 19×19×19 k-mesh for the density of states): 37 s on 4 vCPUs (Intel Xeon)."]}}